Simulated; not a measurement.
{"formula": "FrIrTeO6", "space_group": "Imma", "property": "band gap", "method": {"name": "HSE06, without phonons or spin–orbit coupling", "program": "The DFT code (and the DFT code for the ground state's spin–orbit coupling)", "known_error": "In our one test on a magnet of a 4d or 5d metal HSE06's gap was about 2 eV wider than the measured one, and in 44 magnetic insulators of 3d metals it missed by 0.7 eV on average."}, "notes": ["Whether the gap is direct is judged in the zone of the magnetic cell, which is twice as large as the crystal's primitive cell and folds its bands.", "Spin–orbit coupling, which is left out, may change this gap.", "An atomic sphere holds only a third to three quarters of a 4d or 5d ion's spin.", "The remaining notes are on the crystal's structure and ground state.", "Nearly all the compounds of Fr from which the hull is built are copies of like elements' compounds, so a missing competing phase is likelier than usual.", "The magnetic orders were compared without spin–orbit coupling, which is strong on Ir, and can change which is lowest.", "r²SCAN can choose the wrong magnetic order, or give one to a crystal that really has none."], "caution": "Some of these results are doubtful; see the notes after them.", "structure": {"cell": {"a": 7.15, "b": 7.293, "c": 10.173}, "sites": [["Fr", "4e", 0, 0.25, 0.6234], ["Ir", "4c", 0.25, 0.25, 0.25], ["Te", "4a", 0, 0, 0], ["O", "4e", 0, 0.25, 0.3149], ["O", "4e", 0, 0.25, 0.9315], ["O", "16j", 0.1964, 0.0505, 0.1244]], "relaxed_in": "r²SCAN", "starting_structure": "a guess, made by putting other elements into another crystal's structure, with its cell estimated from like compounds, by learned potentials and a fit to DFT's volumes"}, "values": {"band_gap_eV": 1.26, "gap_type": "indirect", "least_direct_gap_eV": 1.4, "band_gap_with_spin_orbit_eV": null, "sizes_of_the_largest_moments_within_atomic_spheres_μB": {"Ir": 0.8}}, "ground_state": {"method": "r²SCAN", "program": "The DFT code, and the DFT code for spin–orbit coupling, in r²SCAN's locally collinear form", "energy_above_hull_meV_per_atom": 0, "band_gap_eV": 0.16, "band_gap_with_spin_orbit_eV": 0.14, "magnetic_order": "antiferromagnetic"}, "notes_on_the_results": {"notes": ["HSE06 can hold up moments and open a false gap in a compound of a 4d or 5d metal that is really a metal, as many ruthenates and molybdates are.", "HSE06 with spin–orbit coupling isn't set up here for magnets. The change that the coupling makes in r²SCAN would leave a gap of 1.22 eV, but what it does to this partly filled shell there needn't hold in HSE06.", "The remaining notes are on the crystal's structure and ground state.", "By the formula's charges, its Ir has four 5d electrons, and in an octahedron spin–orbit coupling usually leaves such an ion with no moment (J = 0). So the real crystal may well have no moments on Ir, and no order of them. In our tests K₂OsBr₆ and Ba₂YIrO₆ kept their moments even with the coupling, though both are really non-magnetic (Warzanowski et al., doi:10.1103/PhysRevB.108.125120, 2023; and Hammerath et al., arXiv:1707.06027, 2017).", "The two runs' gaps are 0.14 eV with the coupling and 0.18 eV without it. The gap with the coupling is given as it stands, so its difference from the ground state's own gap includes the change of PAW data.", "With spin–orbit coupling, Ir's spin density can point many ways within each atom, and r²SCAN has no unique form for that. The run with it takes the locally collinear form, which follows the spin's direction at each point. The gap and Ir's spin can depend strongly on that choice, and on the code. The projected form, which is the DFT code's default and takes only the spin along one axis, tends to give narrower gaps, and the multicollinear form wider ones. None is known to be the most accurate."]}, "run_times": {"this_property": ["HSE06 single point with band energies, 2 runs (36 atoms, 9 k-points, spin-polarised): 42 s (bands at 3 k-points) and 42 s (bands at 5 k-points) on 32 vCPUs (Intel Xeon)."]}}